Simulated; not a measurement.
{"formula": "Cs4AuH2Cl", "space_group": "P2/m", "property": "band gap", "method": {"name": "HSE06, without phonons or spin–orbit coupling, but for the values that name the coupling", "program": "dft", "known_error": "In our tests on 150 semiconductors to which it gave 1 to 4 eV, HSE06 missed the measured gap by 0.3 eV on average, and was up to about 1 eV too narrow in ionic ones."}, "notes": ["The change that spin–orbit coupling makes to the gap is from HSE06 made self-consistent with it.", "In our tests on 16 gaps under 4 eV, HSE06 with the coupling was 0.2 eV narrower than measured on average, and it can be 1 eV narrower in an ionic crystal.", "Coordinates of k are in the reciprocal axes of the conventional cell."], "values": {"band_gap_eV": 2.89, "gap_type": "direct", "valence_top_at": "zone-boundary point k = (0.5, 0.5, −0.5)", "conduction_bottom_at": "zone-boundary point k = (0.5, 0.5, −0.5)", "least_direct_gap_eV": 2.89, "band_gap_with_spin_orbit_eV": 2.84, "least_direct_gap_with_spin_orbit_eV": 2.84}, "structure": {"cell": {"a": 8.166, "b": 4.672, "c": 8.219, "beta": 109.06}, "sites": [["Cs", "2m", 0.2459, 0, 0.722], ["Cs", "2n", 0.2679, 0.5, 0.283], ["Au", "1a", 0, 0, 0], ["H", "1f", 0, 0.5, 0.5], ["H", "1g", 0.5, 0, 0.5], ["Cl", "1e", 0.5, 0.5, 0]], "relaxed_in": "r²SCAN+rVV10", "starting_structure": "a calculated one from the Alexandria database"}, "ground_state": {"method": "r²SCAN+rVV10", "program": "dft", "energy_above_hull_meV_per_atom": 51, "band_gap_eV": 2.42, "band_gap_with_spin_orbit_eV": 2.35, "magnetic_order": "none"}, "run_times": {"this_property": ["HSE06 single point with band energies (8 atoms, 45 k-points, bands at 7 k-points): 18 s on 16 vCPUs (Intel Xeon).", "HSE06 single point (8 atoms, 12 k-points): 9 s on 16 vCPUs (Intel Xeon).", "HSE06+SOC single point (8 atoms, 12 k-points): 17 s on 16 vCPUs (Intel Xeon).", "Together these used 12 vCPU-minutes."]}}